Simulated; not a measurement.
{"formula": "ScMgAu2Zn2", "space_group": "P-3m1", "property": "surface energy and work function", "of": {"face": "(0 0 0 1)", "termination": "half a plane of Mg, with AuZn at 1.50 Å beneath it as cut"}, "method": {"name": "r²SCAN on a slab", "program": "dft", "known_error": "In our r²SCAN tests, work functions were 0.2 eV too low on average and up to 0.7 (37 faces of 16 crystals), and five elements' mean surface energies within 21% of measurement; compounds' are untested."}, "notes": ["The surface stress is rough: in our test on one face of a metal, it went from 0.8 to 1.9 N/m with the mesh and the thickness.", "The cut leaves half of one plane on each side, and a face that ends in a whole plane can have very different values.", "The cut breaks 17.6 Mg–Au (2.99 Å), 17.6 Mg–Zn (2.95 Å), 11.7 Au–Zn (3.00 Å) and 5.9 Sc–Mg (3.08 Å) bonds per nm², for the two new faces together.", "The slab is bare and stoichiometric. A learned potential (PET-OMat) chose its cut and starting positions, from which r²SCAN relaxed it. A reconstruction may have been missed, and no other thickness was tried.", "The values leave out spin–orbit coupling."], "values": {"surface_energy_J_per_m2": 1.0, "work_function_eV": 3.3, "tensile_surface_stress_averaged_over_directions_N_per_m": 0.6, "outer_atoms_move_out_from_slab_middle_A": {"Mg": -0.23}}, "structure": {"cell": {"a": 4.439, "c": 6.154}, "sites": [["Sc", "1a", 0, 0, 0], ["Mg", "1b", 0, 0, 0.5], ["Au", "2d", "1/3", "2/3", 0.2509], ["Zn", "2d", "1/3", "2/3", 0.7387]], "relaxed_in": "r²SCAN", "starting_structure": "a calculated one from the Alexandria database", "slab": {"atoms": 36, "thickness_A": 18.5, "surface_cell": {"a": 4.44, "b": 7.69, "gamma": 90.0}}}, "ground_state": {"method": "r²SCAN", "program": "dft", "energy_above_hull_meV_per_atom": 5, "magnetic_order": "none"}, "notes_on_the_results": {"notes": ["Another cut of this face gives 0.96 J/m², as the mean of its two sides."]}, "run_times": {"this_property": ["The learned potential PET-OMat, first guess at the structure, which DFT may not use (6 atoms): 9 s on 4 vCPUs (AMD EPYC).", "The learned potential PET-OMat, screening and relaxations of candidate slabs, 3 runs (at most 112 atoms): from 50 s (1 face) to 4.3 min (13 faces) on 16 vCPUs, summing to 5.9 min.", "r²SCAN relaxation in a fixed cell, 7 runs (cell with vacuum): from 20 s (18 atoms, 81 k-points, 4 steps) to 99 s (60 atoms, 27 k-points, 5 steps) on 16 vCPUs (AMD EPYC), summing to 7.0 min.", "r²SCAN single point, 10 runs: from 15 s (18 atoms, 169 k-points, cell with vacuum) to 90 s (60 atoms, 52 k-points, cell with vacuum) on 16 vCPUs (AMD EPYC), summing to 8.2 min.", "r²SCAN single point, 3 runs (6 atoms): from 32 s (1,859 k-points) to 2.2 min (2,080 k-points) on 4 vCPUs (Intel Xeon), summing to 4.9 min.", "Together these used 6.0 vCPU-hours.", "These runs were for 7 cuts of its faces together."]}}